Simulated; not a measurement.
{"formula": "Ag8GeS6", "space_group": "Pna2_1", "property": "relaxed structure and ground state", "method": {"name": "PBE+D3", "program": "dft", "in_general": "The crystal is relaxed with density functional theory in a plane-wave PAW code, using PBE+D3, with spin. That is PBE, a GGA functional, with the D3(BJ) correction for dispersion forces. DFT starts from a learned potential's guess (PET-MAD or PET-OMat) where that lies near the starting structure, and from the starting structure too where the guess goes far. A few collinear magnetic orders are tried wherever a moment survives, and the relaxation keeps the starting symmetry unless such an order lowers it. All this is at 0 K, for perfectly ordered crystals, without zero-point energy, spin–orbit coupling or a Hubbard U."}, "values": {"volume_Å3_per_atom": 19.39, "density_g_per_cm3": 6.44, "formation_energy_eV_per_atom": -0.139, "band_gap_eV": 0.55, "least_direct_gap_eV": 0.55, "magnetic_order": "none"}, "structure": {"cell": {"a": 15.028, "b": 7.357, "c": 10.522}, "sites": [["Ag", "4a", 0.0127, 0.0162, 0], ["Ag", "4a", 0.0585, 0.2316, 0.2257], ["Ag", "4a", 0.0683, 0.5841, 0.9003], ["Ag", "4a", 0.092, 0.6032, 0.5884], ["Ag", "4a", 0.1346, 0.2679, 0.7603], ["Ag", "4a", 0.2192, 0.0087, 0.9682], ["Ag", "4a", 0.2312, 0.8807, 0.5678], ["Ag", "4a", 0.2425, 0.6449, 0.7897], ["Ge", "4a", 0.1233, 0.7284, 0.2376], ["S", "4a", 0.0019, 0.7234, 0.1162], ["S", "4a", 0.1151, 0.8441, 0.7531], ["S", "4a", 0.1161, 0.2797, -0.0044], ["S", "4a", 0.1229, 0.4887, 0.3668], ["S", "4a", 0.1287, 0.9736, 0.3638], ["S", "4a", 0.2408, 0.7305, 0.1095]], "relaxed_in": "PBE+D3", "starting_structure": "a measured one from the Crystallography Open Database", "before_relaxation": {"space_group": "Pna2_1", "cell": {"a": 15.149, "b": 7.476, "c": 10.589}, "sites": [["Ag", "4a", 0.0169, 0.0104, 0], ["Ag", "4a", 0.0622, 0.2257, 0.2348], ["Ag", "4a", 0.0677, 0.5617, 0.9165], ["Ag", "4a", 0.0813, 0.5908, 0.5939], ["Ag", "4a", 0.127, 0.2231, 0.7741], ["Ag", "4a", 0.2237, 0, 0.9797], ["Ag", "4a", 0.2273, 0.8842, 0.5822], ["Ag", "4a", 0.2412, 0.6277, 0.8034], ["Ge", "4a", 0.1243, 0.7285, 0.2495], ["S", "4a", 0.0046, 0.73, 0.1295], ["S", "4a", 0.1136, 0.8131, 0.763], ["S", "4a", 0.1224, 0.2668, 0.009], ["S", "4a", 0.1225, 0.49, 0.3725], ["S", "4a", 0.1274, 0.9684, 0.3741], ["S", "4a", 0.2418, 0.7335, 0.1275]]}}, "measured": ["Measured at an unlisted temperature: a = 15.149 Å, b = 7.476 Å and c = 10.589 Å (Eulenberger, Monatshefte für Chemie - Chemical Monthly, 1977; COD 9009692). The relaxed volume is 3.0% smaller. In the measured cell, the relaxed fractional coordinates put the farthest atom 0.35 Å from its measured place. One Ag atom's 3 nearest Ag in the measured crystal lie at a mean of 3.10 Å, and in the relaxed one the same atoms lie at a mean of 2.96 Å. Either the calculation or the measurement may be at fault, since published coordinates are often much less sure than the cell."], "notes_on_the_results": {"notes": ["Relaxed Ag₈GeS₆: space group Pna2_1, 60 atoms in the primitive cell, 19.39 Å³ per atom, 6.44 g/cm³", "Neighbours: Ag1 has 4 S (3 at 2.48 to 2.56 and 1 at 3.27 Å) and 2 Ag at 2.94 and 3.12 Å [AgS₄, with angles of 88 to 137°; 1 more S at 3.44 Å]. Ag2 has 4 S at 2.59 to 2.68 Å and 4 Ag at 2.94 to 3.13 Å. Ag3 has 4 S (2 at 2.56, 1 at 2.69 and 1 at 2.94 Å) and 3 Ag (1 at 2.90, 1 at 2.93 and 1 at 2.97 Å) [AgS₄, with angles of 79 to 145°]. Ag4 has 3 S (1 at 2.50, 1 at 2.52 and 1 at 2.80 Å) and 5 Ag at 2.93 to 3.18 Å [1 more S at 3.39 Å]. Ag5 and Ag6 have 4 S (3 at 2.47 to 2.61 and 1 at 3.01 to 3.13 Å) and 4 Ag at 2.93 to 3.23 Å. Ag7 has 4 S at 2.53 to 2.73 Å and 3 Ag (1 at 2.91, 1 at 2.93 and 1 at 3.02 Å) [AgS₄, with angles of 89 to 143°]. Ag8 has 4 S (2 at 2.44, 1 at 3.34 and 1 at 3.42 Å, the nearest two 170° apart) and 6 Ag at 2.90 to 3.29 Å [1 more S at 3.60 Å]. Ge has 4 S (1 at 2.22, 2 at 2.23 and 1 at 2.24 Å) [GeS₄ tetrahedron, angles 106 to 112°]. S1 and S5 have 1 Ge at 2.23 to 2.24 Å and 4 Ag at 2.44 to 2.80 Å. S2 has 8 Ag at 2.44 to 3.27 Å. S3 has 6 Ag at 2.49 to 2.60 Å. S4 has 1 Ge at 2.23 Å and 5 Ag (3 at 2.52 to 2.61, 1 at 2.94 and 1 at 3.34 Å). S6 has 1 Ge at 2.22 Å and 3 Ag (1 at 2.47, 1 at 2.55 and 1 at 2.64 Å). The shortest Ag–Ge distance is 3.66 Å.", "DFT ends in this structure both from the starting structure and from a learned potential's guess.", "Formation energy: −0.139 eV per atom, from fcc Ag (space group Fm-3m), Ge (space group Fd-3m) and orthorhombic S₈ (space group Fddd).", "Magnetism: no moments survive from a start with parallel spins.", "Band gap (PBE+D3): 0.55 eV, direct, at Γ."]}, "run_times": {"this_calculation": ["The learned potential PET-MAD, first guess at the structure, which DFT may not use (60 atoms): 21 s on 4 vCPUs (AMD EPYC).", "PBE+D3 single point, 5 runs (60 atoms): from 39 s (32 k-points) to 84 s (36 k-points) on 16 vCPUs (AMD EPYC), summing to 4.0 min.", "PBE+D3 relaxation, 2 runs (60 atoms): 83 s (12 k-points, 5 steps) and 1.9 min (16 k-points, 7 steps) on 16 vCPUs (AMD EPYC).", "PBE+D3 single point with band energies, 2 runs (60 atoms, 24 k-points): 56 s (bands at 17 k-points) and 2.1 min (bands at 64 k-points) on 16 vCPUs (AMD EPYC).", "s-dftd3, D3 dispersion energies at several volumes (60 atoms): 1 s on 4 vCPUs (AMD EPYC).", "Together these used 2.8 vCPU-hours."]}}